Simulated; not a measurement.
{"formula": "Cs4Rb3NaF8", "space_group": "R-3m", "property": "band gap", "method": {"name": "HSE06, without phonons or spin–orbit coupling, but for the values that name the coupling", "program": "dft"}, "notes": ["Whether the gap is direct is left open, since the calculated cell is nearly 4 copies of a smaller one, whose bands it folds together."], "structure": {"cell": {"a": 8.076, "c": 19.918}, "sites": [["Cs", "3a", 0, 0, 0], ["Cs", "9e", 0.5, 0, 0], ["Rb", "9d", 0.5, 0, 0.5], ["Na", "3b", 0, 0, 0.5], ["F", "6c", 0, 0, 0.2437], ["F", "18h", 0.1571, 0.8429, 0.5733]], "relaxed_in": "r²SCAN", "starting_structure": "a calculated one from the Alexandria database"}, "values": {"band_gap_eV": 7.29, "gap_type": null, "least_direct_gap_eV": null, "band_gap_with_spin_orbit_eV": 7.26}, "ground_state": {"method": "r²SCAN", "program": "dft", "energy_above_hull_meV_per_atom": 54, "band_gap_eV": 6.13, "magnetic_order": "none"}, "notes_on_the_results": {"notes": ["The gap with spin–orbit coupling is HSE06's, less the 0.03 eV that the coupling takes from the gap in r²SCAN on this structure."], "on_the_method": {"known_error": "In our tests on 19 halides to which it gave over 6 eV, HSE06 was 2 eV narrower than the measured gap on average."}}, "run_times": {"this_property": ["HSE06 single point with band energies (16 atoms, 16 k-points, bands at 2 k-points): 37 s on 16 vCPUs (Intel Xeon).", "r²SCAN+SOC single point with band energies (16 atoms, 3×3×3 k-mesh, with a search for the band edges over many further k-points): 11 s on 16 vCPUs (Intel Xeon).", "Together these used 13 vCPU-minutes.", "Of these, the runs added for a study of the band edges with spin–orbit coupling (methods run: r²SCAN+SOC) used 2.9 vCPU-minutes.", "A calculation may also rest on runs that weren't added for it."]}}